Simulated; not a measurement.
{"formula": "AlN", "space_group": "P6_3mc", "property": "a first look at the mean thermal expansion and, from orthorhombic up, each axis's", "method": {"name": "quasi-harmonic phonons in a learned potential, starting from the crystal as relaxed in r²SCAN", "program": "the learned potential PET-OMAD", "settings": {"potential": "PET-OMAD"}, "run_in": "PET-OMAD", "by_quantity": ["bulk modulus: PET-OMAD, Reuss's bound at 300 K, on a structure that the potential relaxed and DFT didn't", "Grüneisen parameter: PET-OMAD, quasi-harmonic to first order, on a structure that the potential relaxed and DFT didn't, at 300 K", "heat capacity: PET-OMAD, quasi-harmonic to first order, at constant pressure, on a structure that the potential relaxed and DFT didn't, at 300 K", "linear thermal expansion: PET-OMAD, quasi-harmonic to first order, on a structure that the potential relaxed and DFT didn't, at 300 K; a mean over directions", "mean linear thermal expansion: PET-OMAD, quasi-harmonic to first order, on a structure that the potential relaxed and DFT didn't; a mean over directions"], "in_general": "The potential, not DFT, relaxes the crystal, whose phonons are calculated with it pulled and pushed. Grüneisen's relation gives the expansion, at the volume of 0 K. A potential's phonons can change erratically with strain. Which axis expands most is often wrong. The potential gives the forces and stresses. Our own scripts relax the crystal and take its compliance and force constants by finite differences, phonopy interpolates those, and the scripts sum over the modes.", "caveats": ["In our test PET-OMAD ranked the axes rightly for only 11 of 22 crystals. It leaves out electrons, spins, defects, melting and other changes of phase, and any anharmonicity beyond the modes' shift with strain.", "This first-order formula was chosen here over the full quasi-harmonic one because it matched measured expansions better, and this crystal may have been among those compared."]}, "caution": "Some of these results are doubtful; see the notes after them.", "structure": {"cell": {"a": 3.107, "c": 4.978}, "sites": [["Al", "2b", "1/3", "2/3", 0], ["N", "2b", "1/3", "2/3", 0.3816]], "relaxed_in": "r²SCAN", "starting_structure": "a measured one from the Crystallography Open Database"}, "values": {"mean_linear_thermal_expansion_at_300_K_by_a_learned_potential_in_10⁻⁶/K": 3.6, "mean_linear_thermal_expansion_from_300_to_1000_K_by_a_learned_potential_in_10⁻⁶/K": 5.6, "mean_Grüneisen_parameter_at_300_K_by_a_learned_potential": 0.82, "thermal_pressure_coefficient_at_300_K_by_a_learned_potential_in_MPa/K": 2.0, "Reuss_bulk_modulus_at_300_K_by_a_learned_potential_in_GPa": "186.5 (and 194.2 at 0 K without vibrations)", "heat_capacity_at_constant_pressure_at_300_K_by_a_learned_potential_in_J/(K·mol_of_atoms)": 15.6, "thermal_expansion_along_a_at_300_K_by_a_learned_potential_in_10⁻⁶/K": 4.2, "thermal_expansion_along_b_at_300_K_by_a_learned_potential_in_10⁻⁶/K": 4.2, "thermal_expansion_along_c_at_300_K_by_a_learned_potential_in_10⁻⁶/K": 2.3}, "notes_on_the_results": {"notes": ["Thermal expansion, quasi-harmonic to first order, in the learned potential PET-OMAD, which learned PBEsol. The potential itself relaxed the crystal, to 10.46 Å³ per atom, and every value here is for that structure, which DFT didn't relax. The phonons are on a dense mesh, with the crystal pulled and pushed a little. The axes are those of its cell in P6_3mc, with a = 3.11 and c = 4.99 Å. The values along them are very unsure: the length of our pulls alone can part two equivalent directions by 10 × 10⁻⁶/K, as it did when hcp Zr was treated as orthorhombic. In our test PET-OMAD ranked the axes rightly for only 11 of 22 crystals. It leaves out electrons, spins, defects, melting and other changes of phase, and any anharmonicity beyond the modes' shift with strain.", "At 300 K the mean linear coefficient is 3.6 × 10⁻⁶/K: 4.2 across c and 2.3 along c. The mean coefficient is 0.2 at 100 K, 1.9 at 200 K, 4.7 at 400 K, 5.3 at 500 K, 6.0 at 700 K, 6.4 at 1000 K and 6.6 at 1300 K, and averages 5.6 from 300 to 1000 K. The modes and the stiffness are kept as at 0 K, so a real crystal's coefficient usually rises further when hot.", "At 300 K the coefficient is the mean Grüneisen parameter, 0.82, times the heat capacity, 2.44 J/(K cm³), over three times the bulk modulus, 187.4 GPa by Reuss's bound, all at the volume that zero-point motion gives at 0 K. The first two multiply to the thermal pressure coefficient, by which the pressure rises at fixed volume: 2.00 MPa/K.", "The lowest third of the modes, at 270 cm⁻¹ on average and with 74% of their kinetic energy on Al, have a Grüneisen parameter of 0.24, and add 0.5 × 10⁻⁶/K to the mean coefficient. For the middle third (550 cm⁻¹, 55% on Al) those are 1.24 and 1.7, and for the highest (702 cm⁻¹, 79% on N) 1.44 and 1.4.", "If the cell were held, the thermal pressure would grow by 2.26 across c and 1.58 along c, in MPa/K. The compliances that turn that into strain, at the volume of 0 K, are S₁₁ + S₁₂ = 2.29, S₁₃ = −0.62 and S₃₃ = 3.25 per TPa.", "Zero-point motion changes the static crystal's volume by +0.89%, and warming to 300 K by a further +0.11%. That takes the bulk modulus from the static crystal's 194.2 GPa to 186.5. The heat capacity at 300 K is 15.5 J/(K·mol of atoms) at constant volume, and 15.6 at constant pressure."], "on_the_method": {"caveats": ["The phonons are on a dense mesh, with the crystal pulled and pushed a little. The axes are those of its cell in P6_3mc, with a = 3.11 and c = 4.99 Å. The values along them are very unsure: the length of our pulls alone can part two equivalent directions by 10 × 10⁻⁶/K, as it did when hcp Zr was treated as orthorhombic."]}}, "run_times": {"this_calculation": ["The learned potential PET-OMAD, relaxation (4 atoms): 14 s on 4 vCPUs (AMD EPYC).", "The learned potential PET-OMAD, relaxation, and quasi-harmonic phonons in supercells (4-atom unit cell): 52 s on 4 vCPUs (Intel Xeon).", "Together these used 4.4 vCPU-minutes."]}}